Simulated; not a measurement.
{"formula": "Rb2LiSrCl5", "space_group": "Cmc2_1", "property": "Bader charges", "method": {"name": "r²SCAN+rVV10, with Bader's analysis of the density", "program": "our DFT code", "known_error": "In our tests on over 100 crystals, our DFT code's and VASP's mean charges of an element differed by 0.01 e in the median, and by about 0.3 e at most, in perchlorates, where our DFT code's match a calculation with all the electrons."}, "notes": ["A Bader charge is not an oxidation state: in a salt it's usually smaller, and in an alloy it also counts how the atoms share the space.", "Our own script averages the atoms' charges, and gives any maximum of the density on a bond between two like atoms of a non-metal or metalloid to those atoms.", "The remaining notes are on the crystal's structure and ground state.", "The gap of a halide in r²SCAN+rVV10 is typically 25 to 35% too narrow, by our tests."], "structure": {"cell": {"a": 4.343, "b": 18.094, "c": 13.308}, "sites": [["Rb", "4a", 0, 0.1053, 0], ["Rb", "4a", 0, 0.1291, 0.3525], ["Li", "4a", 0, 0.4597, 0.2575], ["Sr", "4a", 0, 0.195, 0.6589], ["Cl", "4a", 0, 0.0359, 0.6788], ["Cl", "4a", 0, 0.2929, 0.0163], ["Cl", "4a", 0, 0.321, 0.3038], ["Cl", "4a", 0, 0.3502, 0.6747], ["Cl", "4a", 0, 0.4915, 0.9144]], "relaxed_in": "r²SCAN+rVV10", "starting_structure": "a calculated one from the Alexandria database"}, "values": {"mean_charges_e": {"Rb": 0.86, "Li": 0.9, "Sr": 1.62, "Cl": -0.85}, "mean_basin_volumes_Å3": {"Rb": 27.4, "Li": 3.8, "Sr": 18.8, "Cl": 36.8}}, "ground_state": {"method": "r²SCAN+rVV10", "program": "our DFT code", "energy_above_hull_meV_per_atom": 30, "magnetic_order": "none"}, "run_times": {"this_property": ["Our DFT code, r²SCAN+rVV10 single point with Bader charges (18 atoms, 80 k-points): 10 s on 16 vCPUs (AMD EPYC)."]}}